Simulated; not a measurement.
{"formula": "SrMg3SiN4", "space_group": "I4_1/a", "property": "a calculation that gave no result", "of": "relaxed structure and ground state", "method": {"name": "r²SCAN-L", "program": "VASP 6.6.1", "in_general": "The crystal is relaxed with density functional theory in VASP, a plane-wave PAW code, using r²SCAN-L, a meta-GGA functional that takes the density's Laplacian in place of the orbitals' kinetic energy, with spin. DFT starts from a learned potential's guess (PET-MAD or PET-OMat) where that lies near the starting structure, and from the starting structure too where the guess goes far. A few collinear magnetic orders are tried wherever a moment survives, and the relaxation keeps the starting symmetry unless such an order lowers it. All this is at 0 K, for perfectly ordered crystals, without zero-point energy, spin–orbit coupling, a Hubbard U or long-range dispersion forces. VASP gives the energies, forces and stresses, and our own optimiser moves the atoms and the cell, with the stress corrected for the finite cutoff. With moments it converges badly in VASP at these settings. In our tests on 16 small magnets a tenth of its runs failed, and only four crystals had a result after four or more hours on 16 CPUs. Four elements that it doesn't take here converged in it to energies that seem too low by over 0.1 eV per atom, and a compound could do the same."}, "notes": ["Its times may leave out other runs that it had begun."], "structure": {"relaxed_in": null, "starting_structure": "a measured one from the Crystallography Open Database", "before_relaxation": {"space_group": "I4_1/a", "origin_choice": 2, "cell": {"a": 11.495, "c": 13.512}, "sites": [["Sr", "16f", 0.2409, 0.0068, 0.3196], ["Mg", "16f", 0.0063, 0.3931, 0.8193], ["Mg", "16f", 0.0213, 0.4104, 0.5607], ["Mg", "16f", 0.0249, 0.4056, 0.0623], ["Si", "16f", 0.0331, 0.4247, 0.3075], ["N", "16f", 0.0473, 0.0947, 0.4196], ["N", "16f", 0.0554, 0.0783, 0.1985], ["N", "16f", 0.0786, 0.0765, 0.6862], ["N", "16f", 0.0904, 0.0852, 0.9469]]}}, "notes_on_the_results": {"notes": ["The electrons did not reach self-consistency."]}, "run_times": {"this_calculation": ["The learned potential PET-MAD, first guess at the structure, which DFT may not use (72 atoms): 14 s on 4 vCPUs (AMD EPYC).", "VASP, r²SCAN-L single point, with its SCF unconverged, 2 runs (72 atoms, 2×2×2 k-mesh, spin-polarised, light settings): 3.1 to 4.4 h each on 16 vCPUs.", "VASP, check of an input that wasn't run, unfinished: 2 s on 16 vCPUs (Intel Xeon).", "Together these used 120 vCPU-hours."]}}